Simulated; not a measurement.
{"formula": "Ba3BiO", "space_group": "Pm-3m", "property": "plasma frequency and Fermi velocity", "method": {"name": "r²SCAN+rVV10", "program": "The DFT code and BoltzTraP2 26.3.1", "known_error": "In our tests on 28 metals, its plasma frequencies missed the measured ones by 13% in the median and were mostly too high, most of all in the magnets Fe and FeSn, at 1.7 and 2.6 times the measured."}, "notes": ["BoltzTraP2 interpolated the bands from 60 irreducible k-points. The sums over the Fermi surface are at 300 K, without spin–orbit coupling. The plasma frequency is Drude's, unscreened. All electrons are taken to have one mean free path λ, which isn't calculated. Correlations that make electrons heavier are left out."], "structure": {"cell": {"a": 5.412}, "sites": [["Ba", "3c", 0, 0.5, 0.5], ["Bi", "1a", 0, 0, 0], ["O", "1b", 0.5, 0.5, 0.5]], "relaxed_in": "r²SCAN+rVV10", "starting_structure": "a calculated one from the Alexandria database"}, "values": {"plasma_frequency_eV": 3.41, "rms_fermi_velocity_1e5_m_per_s": 5.1, "resistivity_times_mean_free_path_1e-16_ohm_m2": 22.2}, "ground_state": {"method": "r²SCAN+rVV10", "program": "dft", "energy_above_hull_meV_per_atom": 25, "magnetic_order": "none"}, "run_times": {"this_property": ["r²SCAN+rVV10 single point with band energies, 2 runs (5 atoms, 250 k-points): 5 s (bands at 28 k-points) and 11 s (bands at 60 k-points) on 4 vCPUs (AMD EPYC).", "r²SCAN+rVV10 single point with band energies (5 atoms, 250 k-points, bands at 320 k-points): 10 s on 16 vCPUs (Intel Xeon).", "BoltzTraP2, band interpolation and Boltzmann transport, 2 runs (5 atoms, 6 bands): 5 s (28 irreducible k-points) and 6 s (60 irreducible k-points) on 4 vCPUs (Intel Xeon).", "Together these used 4.5 vCPU-minutes."]}}